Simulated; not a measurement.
{"formula": "HfAsS", "space_group": "Immm", "property": "phonon-limited electrical resistivity", "method": {"name": "Harmonic phonons and their coupling to the electrons by linear response in r²SCAN, without spin–orbit coupling, and then the Boltzmann equation, whose result our own script scales to the converged plasma energy", "program": "dft", "known_error": "In our tests it gave 0.35 to 1.6 times the measured resistivities of 37 compounds, and typically 0.85 times."}, "notes": ["The mesh of phonons stands for a supercell 12 Å wide. The electrons' smearing of 0.4 eV, with which the phonons were calculated, can hide a weak charge-density wave. For the sums over the Fermi surface, the phonons and their coupling were interpolated onto a much denser mesh.", "The resistivity that is given without an axis is the inverse of the conductivity's mean over directions, the mean free path is a mean too, and the plasma energy a root mean square.", "In our tests on 20 superconductors, λ in r²SCAN was typically 1.5 times the value inferred from experiment."], "caution": "Some of these results are doubtful; see the notes after them.", "structure": {"cell": {"a": 3.61, "b": 5.084, "c": 12.357}, "sites": [["Hf", "4i", 0, 0, 0.3619], ["As", "4g", 0, 0.2361, 0], ["S", "4j", 0.5, 0, 0.2133]], "relaxed_in": "r²SCAN", "starting_structure": "a calculated one from the Alexandria database"}, "values": {"resistivity_300K_microohm_cm": 100, "resistivity_by_axis_300K_microohm_cm": {"a": 42, "b": 240, "c": 500}, "resistivity_rise_300K_percent_per_K": 0.36, "resistivity_77K_microohm_cm": 17, "resistivity_of_8nm_wire_along_best_of_three_axes_300K_microohm_cm": 59, "current_weighted_mean_free_path_300K_nm": 6.9, "drude_lifetime_300K_fs": 13, "electronic_thermal_conductivity_by_wiedemann_franz_300K_W_per_m_K": 7.4, "plasma_energy_eV": 1.9, "plasma_energy_by_axis_eV": {"a": 3.1, "b": 1.1, "c": 0.85}, "root_mean_square_fermi_speed_1e6_m_per_s": 0.41, "states_of_both_spins_at_fermi_level_per_eV_per_atom": 0.16, "electron_phonon_coupling_lambda": 0.31, "transport_electron_phonon_coupling": 0.34, "phonon_energy_below_which_half_of_the_transport_coupling_lies_meV": 13, "phonon_energy_below_which_half_of_the_resistivity_at_77K_lies_meV": 13}, "ground_state": {"method": "r²SCAN", "program": "dft", "energy_above_hull_meV_per_atom": 0, "magnetic_order": "none"}, "notes_on_the_results": {"notes": ["The ground state is a semimetal, whose bands overlap by under 0.5 eV, so the values depend strongly on where the functional puts the bands' edges. Two such crystals that we compared with measurements got only about a third of their measured resistivities.", "In μΩ cm, the resistivity is 1207 times the transport coupling, λ_tr, over the square of the plasma energy in eV, times 0.96 for how fully 300 K excites the phonons, and times 0.96 for the rest: the current favours the states that scatter least, and the bands change within kT of the Fermi level. The rise with temperature and the value at 77 K are by Ziman's formula, which at 77 K lay 10 to 80% above the full Boltzmann equation in our tests.", "The wire is a square one along a, the best of three directions at right angles, whose walls scatter every electron diffusely. Wires in other directions may differ: in our two tests on cubic metals, they gave up to 7% more in NiAl, and about twice as much in ReO₃.", "The mean free path isn't scaled to the converged plasma energy, and its convergence with the mesh for the Fermi surface wasn't checked. With an eighth of the points on the mesh for the Fermi surface, the resistivity comes out 1% lower, and the wire's differs by 1%. The full mesh's density of states is within 3% of the converged one. The phonons' own mesh wasn't refined. The phonons were calculated directly at none of the wavevectors that would double the primitive cell, so an instability there could be missed."]}, "run_times": {"this_property": ["r²SCAN single point, 2 runs (6 atoms): 13 s (96 k-points) and 23 s (800 k-points) on 4 vCPUs (Intel Xeon).", "r²SCAN relaxation (6 atoms, 320 k-points, 2 steps): 21 s on 4 vCPUs (Intel Xeon).", "r²SCAN DFPT electron–phonon coupling with its ground state, Boltzmann resistivity and Eliashberg equations (6 atoms, 405 k-points, 15-point q-mesh, 7,680-point fine k- and q-mesh): 40 min on 60 vCPUs (Intel Xeon).", "Together these used 41 vCPU-hours."]}}